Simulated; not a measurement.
{"formula": "SnSiF6", "space_group": "Fm-3m", "property": "effective masses", "method": {"name": "r²SCAN without spin–orbit coupling or phonons, as the bare bands' conductivity masses, averaged over each edge's carriers at 300 K", "program": "The DFT code and BoltzTraP2 26.3.1", "known_error": "In our tests against HSE06 with spin–orbit coupling, r²SCAN's mean masses were 8% off for the electrons of 12 semiconductors and 13% off for the holes of nine, which were mostly too light."}, "notes": ["The distance to the next band is the least at one k-point, among the states within 0.1 eV of the edge.", "Spin–orbit coupling on its heavy atoms can change the masses markedly.", "The remaining notes are on the crystal's structure and ground state.", "The gap of a halide in r²SCAN is typically 25 to 35% too narrow, by our tests."], "caution": "The crystal's structure or ground state is in some doubt; see the notes after the results.", "values": {"electron_mass_mₑ": 0.8, "electron_density_of_states_mass_mₑ": 2.0, "effective_density_of_conduction_states_at_300_K_per_cm3": 7e+19, "conduction_bottom_at": "L", "distance_to_the_next_conduction_band_eV": 1.29, "hole_mass_mₑ": 2.9, "hole_density_of_states_mass_mₑ": 11, "effective_density_of_valence_states_at_300_K_per_cm3": 9.1e+20, "valence_top_at": "W", "distance_to_the_next_valence_band_eV": 1.73}, "structure": {"cell": {"a": 8.188}, "sites": [["Sn", "4a", 0, 0, 0], ["Si", "4b", 0.5, 0.5, 0.5], ["F", "24e", 0.293, 0, 0]], "relaxed_in": "r²SCAN", "starting_structure": "a calculated one from the Alexandria database"}, "ground_state": {"method": "r²SCAN", "program": "dft", "energy_above_hull_meV_per_atom": 58, "magnetic_order": "none"}, "notes_on_the_results": {"notes": ["The remaining notes are on the crystal's structure and ground state.", "The crystal lies 58 meV per atom above another structure of this formula, one built by analogy with a form of SnGeF₆, in space group C2/c."]}, "run_times": {"this_property": ["r²SCAN single point with band energies, 2 runs (8 atoms, 4×4×4 k-mesh): 6 s (bands at 20 k-points) and 7 s (bands at 115 k-points) on 4 vCPUs (AMD EPYC).", "r²SCAN single point with band energies, 3 runs (8 atoms, 4×4×4 k-mesh): from 3 s (bands at 248 k-points) to 7 s (bands at 320 k-points) on 16 vCPUs (AMD EPYC), summing to 16 s.", "BoltzTraP2, band interpolation and Boltzmann transport (8 atoms, 2 bands, 343 irreducible k-points): 4 s on 4 vCPUs (AMD EPYC).", "Together these used 5.4 vCPU-minutes."]}}